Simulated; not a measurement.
{"step": "CH3CH2CH2CH* → CH3CH2CH2C* + H*", "face": "Mo(110)", "about": "Part of a network of reactions for the thermal atomic layer deposition of Mo on itself. The slab was cut from the crystal at rev-vdW-DF2's lattice (a = 3.149 Å), and is 6.7 Å thick, with its lowest 50% of atoms held. In rev-vdW-DF2's tests of this slab with Cl, CO and an adatom, a finer k-mesh than the energies' moved an energy of adsorption by up to 0.03 eV (1.5%), a wider cell (where the site was the same) by 0.02 eV (0.8%), and more held layers by 0.02 eV (0.9%), where the percentages are of those energies' mean size. ", "method": "Plane-wave PAW DFT in our DFT code. rev-vdW-DF2 made the structures and vibrations, from starts that learned potentials proposed, and r²SCAN+rVV10, optB88-vdW and RPBE are single points on those structures. optB88-vdW is close kin to rev-vdW-DF2, so their agreement shows little, and RPBE has no dispersion, so it binds large fragments too weakly. A star marks what is adsorbed. Each fragment is alone in its cell on a clean face, where a film that grows is crowded and rough. Energies are electronic, with no zero-point energy unless they say so. The slab is Mo64, with its lowest 32 atoms held, in a cell of 1.12 nm² by 25 Å, with a dipole correction. Its k-mesh is 2×2 shifted for structures and 3×3 for energies, which are extrapolated from a Gaussian smearing of 0.2 eV. Each energy had a search for lower electronic states. rev-vdW-DF2's also tested for a magnet, and the other methods have spin only where it found one. Wavenumbers are with the slab held still, so by the reduced mass the stretch of a bond to one of its atoms is too low, by up to about half where that atom is much the lighter. Reactants and products are each at their lowest found, and apart, from runs that aren't among those timed here. Atoms count as bonded within 1.22 times the sum of their covalent radii plus 0.1 Å, and hollows of different stacking aren't told apart.", "search": "The learned potential PET-MAD began 18 scans and 40 guesses with the bonds half made, and refined the lowest, which it also tried at 24 other places. Another learned potential climbed from 32 copies of the lowest tops. DFT tried 4 of the lowest paths, and a lower one may exist. Moves between sites and conformers are taken to be faster than the step. One calculator jumped between all these structures, which is the likely cause of any warning on its trajectory's energy.", "known_errors": ["Against 15 barriers of small molecules on Ru, Rh, Ir and NiAl, derived from measurements (three are those of functionals that match molecular beams, one of them RPBE), the mean absolute error was 0.41 eV (46% of the mean size) in rev-vdW-DF2, 0.50 (55%) in r²SCAN+rVV10, 0.35 (39%) in optB88-vdW and 0.16 (18%) in RPBE. On average rev-vdW-DF2 put the 7 from the gas 0.56 eV (77%) too low, the 5 splittings on the surface 0.29 eV (31%) too low and the 3 recombinations 0.28 eV (22%) too high. In rev-vdW-DF2, 29 differences between them of over 0.2 eV (0.87 on average) were 58% off, and 86% had the right sign. So rev-vdW-DF2 missed our pass mark (0.2 eV and 25%, with differences under 50% off and 85% right in sign). RPBE met it. Trends between faces are barely tested. No measured case had a halogen, a precursor or a large ligand, or was on Mo or a silicide.", "A random 162 steps were searched again on PET-MAD alone, about three times as hard and from another seed. In rev-vdW-DF2 its top was over 0.1 eV lower (about 14% of a typical barrier) in 24, and that much higher in 11. Only 10 of the lower ones were converged saddles that lead to the products, and those were at most 0.5 eV lower.", "As a test of the program alone, VASP made r²SCAN+rVV10 single points on the same structures for 1099 steps of smaller fragments without spin. Its barriers differed from our DFT code's by a mean 0.004 eV (0.6% of their mean size), and by at most 0.03."], "outcome": "The top is a saddle that was converged on DFT's forces, with a negative curvature along its mode. DFT relaxations from its two sides gave the structures before and after it. Those could stop at 0.05 eV/Å, so either may be a shelf and no true minimum.", "top_above_the_reactants_eV": {"rev-vdW-DF2": 0.29, "r²SCAN+rVV10": 0.28, "optB88-vdW": 0.28, "RPBE": 0.17, "range": "0.12 eV, 47% of their mean size (0.01 eV without RPBE)"}, "reaction_energy_eV": {"rev-vdW-DF2": -0.67, "r²SCAN+rVV10": -0.76, "optB88-vdW": -0.69, "RPBE": -0.73, "range": "0.09 eV, 13% of their mean size (0.09 eV without RPBE)", "signs": "agree"}, "rates": {"about": "By transition-state theory, at kT/h over the highest in free energy of the top and the two sides, with no tunnelling, diffusion or count of equivalent paths. Where two fragments meet, a constant is per site, and is to be multiplied by both coverages. The adsorbate's atoms vibrate harmonically on a rigid slab, with imaginary modes and those under 50 cm⁻¹ raised to that, which understates the entropy of what is loosely bound.", "°C": [200, 300, 400], "forward": {"rev-vdW-DF2_zero_point_change_to_the_top_eV": -0.07, "rev-vdW-DF2_prefactor_over_the_top_at_300_°C_per_s": "3.6e+13", "log10_rate_constant_per_s": {"rev-vdW-DF2": [11.1, 11.6, 12.0], "r²SCAN+rVV10": [11.3, 11.7, 12.1], "optB88-vdW": [11.2, 11.7, 12.0], "RPBE": [12.4, 12.7, 12.9], "range": [1.3, 1.1, 0.9], "range_without_RPBE": [0.2, 0.1, 0.1]}}, "backward": {"rev-vdW-DF2_zero_point_change_to_the_top_eV": -0.02, "rev-vdW-DF2_prefactor_over_the_top_at_300_°C_per_s": "1.5e+13", "log10_rate_constant_per_s": {"rev-vdW-DF2": [3.1, 4.9, 6.2], "r²SCAN+rVV10": [2.3, 4.2, 5.6], "optB88-vdW": [2.9, 4.7, 6.0], "RPBE": [3.7, 5.4, 6.6], "range": [1.4, 1.2, 1.0], "range_without_RPBE": [0.8, 0.7, 0.6]}}}, "in_rev-vdW-DF2": {"apart": {"CH3CH2CH2CH*": "C to 3 Mo; H to 1 Mo (×2); C to 1 Mo", "CH3CH2CH2C*": "C to 4 Mo", "H*": "H to 3 Mo"}, "along_the_path": {"before": {"eV_against_the_top_on_the_structures_mesh": -0.09, "parting_C1–H2_Å": 1.18, "bonded": "C to 4 Mo; H to 1 Mo"}, "top": {"eV_against_the_top_on_the_structures_mesh": 0.0, "parting_C1–H2_Å": 1.48, "bonded": "C to 4 Mo; H to 2 Mo"}, "after": {"eV_against_the_top_on_the_structures_mesh": -0.73, "parting_C1–H2_Å": 2.53, "bonded": "C to 4 Mo; H to 3 Mo"}}, "at_the_top": {"bonds_to_the_slab_Å": {"C1–Mo(s)": [2.11, 2.12, 2.58, 2.58], "H2–Mo(s)": [1.88, 2.06]}, "own_bonds_Å": {"C1–C3": 1.52, "C3–C6": 1.54, "C6–C9": 1.52}, "bader_charge_e": -0.93, "bader_charges_e": {"C1": -0.81, "C3": 0.05, "C6": 0.05, "C9": 0.02}, "work_function_eV": {"clean": 4.84, "with_it": 4.41}, "d_band_centre_of_the_bonded_atoms_when_clean_eV": -0.21, "largest_move_of_a_slab_atom_Å": 0.07, "wavenumbers_cm-1": "828i 35 62 106 134 144 231 338 371 410 512 742 818 846 867 975 1043 1054 1061 1186 1234 1273 1313 1356 1402 1412 1435 1439 1463 2812 2888 2895 2920 2948 2972 3005", "structure_Å": "C1 0.00 0.00 1.39; H2 0.28 -1.46 1.41; C3 0.05 0.35 2.87; H4 0.64 1.27 3.00; H5 0.60 -0.44 3.42; C6 -1.34 0.55 3.49; H7 -1.23 1.11 4.43; H8 -1.93 1.22 2.82; C9 -2.10 -0.75 3.73; H10 -3.10 -0.55 4.14; H11 -2.23 -1.32 2.79; H12 -1.56 -1.39 4.44; Mo(s) -1.81 1.28 0.07; Mo(s) -0.98 -1.30 0.03; Mo(s) 0.92 1.33 0.04; Mo(s) 1.82 -1.27 0.07"}}, "run_times": ["a search for a fragment's poses with the learned potential PET-MAD (76 atoms): 191 s on 16 vCPUs (AMD EPYC).", "a search for a step's saddles with the learned potential PET-MAD (76 atoms): 279 s on 16 vCPUs (AMD EPYC).", "rev-vdW-DF2 search for a saddle and its ends in our DFT code, with the learned potential PET-MAD choosing the steps, 2 runs (76 atoms): 269 to 622 s each on 16 vCPUs (AMD EPYC).", "rev-vdW-DF2 relaxation of a slab in our DFT code (64 atoms): 29 s on 16 vCPUs (AMD EPYC).", "rev-vdW-DF2 single point on a slab in our DFT code, with a search for lower electronic states, 3 runs (64 to 76 atoms): 20 to 281 s each on 16 vCPUs (AMD EPYC).", "r²SCAN+rVV10 single point on a slab in our DFT code, with a search for lower electronic states, 2 runs (64 to 76 atoms): 138 to 166 s each on 16 vCPUs (AMD EPYC).", "optB88-vdW single point on a slab in our DFT code, with a search for lower electronic states, 2 runs (64 to 76 atoms): 41 to 43 s each on 16 vCPUs (AMD EPYC).", "RPBE single point on a slab in our DFT code, with a search for lower electronic states, 2 runs (64 to 76 atoms): 45 s each on 16 vCPUs (AMD EPYC).", "searches for saddles and their ends with a learned potential, and not DFT (76 atoms): 17 s on one shared H100.", "rev-vdW-DF2 force constants of an adsorbate by finite differences in our DFT code, 2 runs (76 atoms): 501 to 545 s each on 16 vCPUs (AMD EPYC)."]}